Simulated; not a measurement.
{"formula": "Sr5Pa5O18", "space_group": "P-1", "property": "band gap", "method": {"name": "HSE06, without phonons or spin–orbit coupling", "program": "dft", "known_error": "We have no test on such magnets, and in our tests on 44 magnetic insulators of 3d metals HSE06 missed the measured gap by 0.7 eV on average."}, "notes": ["The least direct gap is taken within one spin.", "Spin–orbit coupling, which is left out, may narrow this gap, as it does those of UO₃'s forms by 0.4 to 1.0 eV (Wei et al., 2025).", "Without it, HSE06's gaps for four of those are 0.3 to 1.3 eV wider than the measured ones.", "HSE06's band edges were sought on its k-mesh, at points where the ground state's bands lie at or near their edges, and where its own levels pointed to a narrower gap. So a place that symmetry doesn't fix is usually taken from those bands, and is only rough.", "HSE06 with spin–orbit coupling isn't set up here for magnets.", "Coordinates of k are in the reciprocal axes of the conventional cell.", "The remaining notes are on the crystal's structure and ground state.", "Few compounds of Pa have been made, so a missing competing phase is likelier than usual.", "Without a U, r²SCAN can turn an insulating oxide or halide with moments into a metal.", "r²SCAN can give a metal moments that are too large, or that the real one lacks, and can choose the wrong order."], "caution": "The crystal's structure or ground state is in some doubt; see the notes after the results.", "values": {"band_gap_eV": 0.42, "gap_type": "indirect", "valence_top_at": "near k = (0.02, −0.25, 0.43)", "conduction_bottom_at": "zone-boundary point k = (0.5, −0.5, 0)", "least_direct_gap_eV": 0.46, "least_direct_gap_at": "zone-boundary point k = (0, 0.5, 0)", "band_gap_with_spin_orbit_eV": null, "sizes_of_the_largest_moments_within_atomic_spheres_μB": {"O": 0.3, "Pa": 0.11}}, "structure": {"cell": {"a": 6.976, "b": 7.829, "c": 8.794, "alpha": 101.06, "beta": 97.88, "gamma": 107.23}, "sites": [["Sr", "1a", 0, 0, 0], ["Sr", "2i", 0.2024, 0.3982, 0.4183], ["Sr", "2i", 0.4072, 0.806, 0.8046], ["Pa", "1c", 0, 0.5, 0], ["Pa", "2i", 0.2104, 0.9243, 0.4157], ["Pa", "2i", 0.3706, 0.3008, 0.8061], ["O", "2i", 0.0021, 0.2643, 0.8225], ["O", "2i", 0.0222, 0.6733, 0.8504], ["O", "2i", 0.1395, 0.1513, 0.577], ["O", "2i", 0.1758, 0.7146, 0.5304], ["O", "2i", 0.2469, 0.1089, 0.2778], ["O", "2i", 0.3347, 0.1001, 0.9295], ["O", "2i", 0.3349, 0.5567, 0.008], ["O", "2i", 0.4544, 0.4983, 0.6847], ["O", "2i", 0.5025, 0.8939, 0.3505]], "relaxed_in": "r²SCAN", "starting_structure": "a guess, made by putting other elements into another crystal's structure, and relaxing or resizing it with learned potentials"}, "ground_state": {"method": "r²SCAN", "program": "dft", "energy_above_hull_meV_per_atom": 9, "band_gap_eV": 0.0, "band_gap_with_spin_orbit_eV": 0.0, "magnetic_order": "ferromagnetic", "kind_of_order_is_decided_in_this_method": false}, "notes_on_the_results": {"notes": ["Both edges belong to the minority spin.", "The remaining notes are on the crystal's structure and ground state.", "The magnetic order is undecided, since the lowest states are too close to rank with confidence.", "The ground state's Fermi level lies about 0.2 eV below a gap of about 3.4 eV, with 1 hole between them for every 28 atoms. A functional without exact exchange, or a high symmetry, can spread out a carrier that the real crystal traps.", "Spin–orbit coupling takes the ground state's largest spin moment from 0.18 to 0.12 μB."]}, "run_times": {"this_property": ["HSE06 single point with band energies, 2 runs (28 atoms, 36 k-points, spin-polarised): 16 min (bands at 13 k-points) and 21 min (bands at 7 k-points) on 32 vCPUs (Intel Xeon).", "PBEsol+U single point (28 atoms, 8 k-points, spin-polarised): 68 s on 4 vCPUs (Intel Xeon).", "HSE06 single point (28 atoms, 36 k-points, spin-polarised): 11 min on 32 vCPUs (Intel Xeon).", "Together these used 25 vCPU-hours."]}}